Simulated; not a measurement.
{"formula": "Ca6Ir5Al7", "space_group": "P6_3/mcm", "property": "Mössbauer parameters", "of": {"nucleus": "193Ir"}, "method": {"name": "r²SCAN", "program": "dft", "known_error": "These runs use's own PAW data, which differ from the ground state's."}, "notes": ["Spin–orbit coupling is left out, which can move the gradients at and beside Ir. In our tests it moved some heavy elements' by next to nothing, and Bi's in Bi₂Se₃ by over half."], "caution": "The crystal's structure or ground state is in some doubt; see the notes after the results.", "values": {"sites": {"Ir1": {"isomer_shift_mm_per_s": 0.72, "quadrupole_splitting_mm_per_s": -2.22, "Vzz_1e21_V_per_m2": -14.4, "asymmetry": 0, "Vzz_axis": "along c"}, "Ir2": {"isomer_shift_mm_per_s": 0.64, "quadrupole_splitting_mm_per_s": 3.06, "Vzz_1e21_V_per_m2": 19.3, "asymmetry": 0.41, "Vzz_axis": "along c"}}, "mean_isomer_shift_mm_per_s": 0.67}, "structure": {"cell": {"a": 9.485, "c": 8.593}, "sites": [["Ca", "12k", 0.3282, 0, 0.0559], ["Ir", "4d", "1/3", "2/3", 0], ["Ir", "6g", 0.8235, 0, 0.25], ["Al", "2b", 0, 0, 0], ["Al", "12j", 0.1783, 0.6848, 0.25]], "relaxed_in": "r²SCAN", "starting_structure": "a guess, made by putting other elements into another crystal's structure, and relaxing or resizing it with learned potentials"}, "ground_state": {"method": "r²SCAN", "program": "dft", "energy_above_hull_meV_per_atom": 13, "magnetic_order": "none"}, "notes_on_the_results": {"notes": ["The parameters are for atoms at rest. Velocities are for the γ ray of 73 keV. The splitting has the sign of eQVzz, for the ground level's tabulated quadrupole moment Q of +751 mb (Stone, IAEA, INDC(NDS)-0833, 2021). A site's number counts its element's sites in the structure's order.", "By Löwdin's projections in the DFT code, Ir1's d orbitals hold 8.18 electrons, and dxy + dx²−y² − (dxz + dyz)/2 − dz² is +0.11, with z along the axis of Vzz; Ir2's d orbitals hold 8.19 electrons, and dxy + dx²−y² − (dxz + dyz)/2 − dz² is −0.14, with z along the axis of Vzz. These counts move charge from anions to cations, so they compare only between sites with like neighbours, and to about 0.03 electron. A positive imbalance makes Vzz more positive, but uneven p orbitals, which aren't counted, often outweigh it.", "The isomer shift is against Ir metal, from the density at the nucleus by a straight line that is fitted to the measured shifts of 7 sites. So few sites make the known error itself unsure, and five of them are complex ions, which we calculated in salts of our own choice.", "The remaining notes are on the crystal's structure and ground state.", "Spin–orbit coupling takes the ground state's density of states at the Fermi level from 0.73 to 0.57 per eV per atom. So large a change may come from a sharp peak, and is then unreliable."]}, "run_times": {"this_property": ["r²SCAN single point with electric field gradients (36 atoms, 6×6×6 k-mesh): 2.7 min on 4 vCPUs (Intel Xeon).", "r²SCAN single point with electric field gradients on a coarser k-mesh as a check (36 atoms, 5×5×5 k-mesh): 46 s on 4 vCPUs (Intel Xeon).", "r²SCAN single point (36 atoms, 162 k-points): 71 s on 16 vCPUs (Intel Xeon).", "Together these used 33 vCPU-minutes."]}}